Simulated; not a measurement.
{"material": "amorphous Sr₀.₈Al₀.₂O₁.₁ on GaN", "family": "amorphous insulators on GaN and silicon carbide", "design": {"channel": "GaN", "host": "Sr", "guest": "Al", "share": 0.2, "nitrogen": 0}, "what": "one periodic stack of amorphous Sr₀.₈Al₀.₂O₁.₁ and GaN(0001), with two interfaces", "formula": "Al10Ga120Sr40H18N120O64", "method": "Quenched from the melt with the learned potential PET-MAD, and partly relaxed in r²SCAN with the channel's inner planes held. The barriers use this stack's line-up, HSE06 edges for the channel, and dielectric-dependent PBE0 edges for the vibrating glass. The channel is two mirrored halves, whose backs are capped with hydrogen and face each other across a gap.", "check_against_measurements": {"summary": "Barriers for holes were compared with 18 photoemission values from three groups, mostly of simple oxides on GaN. A change of insulator within one group's values was 0.63 eV off, against 1.03 eV for predicting no change, but among the metal oxides alone it was hardly better than predicting no change. Barriers for electrons failed the same check (1.6 eV off, no better than no change), and oxynitrides, the interface's own dipole and the other properties are unchecked.", "properties": {"barrier for holes": {"bar": "missed, with an error in a change of 0.63 eV, where 0.5 was allowed and predicting no change gives 1.03", "least_change_taken_as_resolved": "0.65 eV"}}, "failed": {"barrier for electrons": "an error in a change of 1.63 eV, against a bar of 0.50 and 1.60 for predicting no change"}}, "known_limit": "Against 12 measured cases on GaN and SiC, ten of this method's conduction edges were within about 0.8 eV, as often high as low. MgO's was about 3 eV too low, and that of an oxide of Al and Ti 1.5 eV too high. So a change in the barrier for electrons between insulators was no better than predicting none.", "caveats": ["By our own rule, a cell is partly crystallised if its cations' strongest Bragg peak is over half a perfect crystal's. Glassy ones have 0.15 to 0.4 of it, and some lie between.", "The hybrid's gaps of these glasses can miss those of real films by about 2 eV either way. Silica's is 9.9 eV against a measured 8.9 (Afanas'ev and Stesmans, 2000), and MgO's barriers on GaN are 2.3 eV for holes and 0.1 for electrons, against a measured 1.2 and 2.8 (Supardan and colleagues, 2019)."], "quench_ps": 13.8, "partly_crystallised": false, "strongest_bragg_peak_of_the_cations": 0.48, "barriers_ev": {"electrons": 1.239, "holes": 0.578}, "r2scan_gap_at_one_k_point_ev": 1.874, "largest_force_left_ev_angstrom": 0.039, "structure_from_learned_potential": {"lattice_angstrom": [[9.567, 5.524, 0.0], [-9.567, 5.524, 0.0], [0.0, 0.0, 49.69]], "sites_fractional": [["Ga", 0.0165, 0.5107, 0.5661], ["Ga", 0.1682, 0.8319, 0.5562], ["Ga", 0.0045, 0.9994, 0.5646], ["Ga", 0.1609, 0.3249, 0.5644], ["Ga", 0.3512, 0.6659, 0.5662], ["Ga", 0.3366, 0.1719, 0.5664], ["Ga", 0.4986, 0.505, 0.5567], ["Ga", 0.6819, 0.8485, 0.5677], ["Ga", 0.4934, 0.994, 0.5664], ["Ga", 0.6692, 0.3359, 0.566], ["Ga", 0.8318, 0.6607, 0.5668], ["Ga", 0.8305, 0.1806, 0.5661], ["N", 0.1846, 0.673, 0.5508], ["N", 0.3331, 0.0048, 0.5518], ["N", 0.1703, 0.1653, 0.5513], ["N", 0.3257, 0.4926, 0.5502], ["N", 0.5099, 0.8371, 0.5527], ["N", 0.5, 0.3359, 0.5513], ["N", 0.6706, 0.6731, 0.5526], ["N", 0.844, 0.0138, 0.5524], ["N", 0.6566, 0.1637, 0.5521], ["N", 0.8411, 0.5007, 0.5527], ["N", 0.9967, 0.8276, 0.5514], ["N", 0.0035, 0.3394, 0.5519], ["Ga", 0.1684, 0.6645, 0.5116], ["Ga", 0.3362, 0.0032, 0.5119], ["Ga", 0.1675, 0.1667, 0.5125], ["Ga", 0.3301, 0.4989, 0.5112], ["Ga", 0.5017, 0.8341, 0.5133], ["Ga", 0.5001, 0.3315, 0.5119], ["Ga", 0.6696, 0.6704, 0.5123], ["Ga", 0.8345, 0.0026, 0.5132], ["Ga", 0.6656, 0.1661, 0.513], ["Ga", 0.8345, 0.4998, 0.5134], ["Ga", 0.9974, 0.8327, 0.5116], ["Ga", 0.9998, 0.3336, 0.5128], ["N", 0.0, 0.5, 0.4995], ["N", 0.1667, 0.8333, 0.4995], ["N", 0.0, 0.0, 0.4995], ["N", 0.1667, 0.3333, 0.4995], ["N", 0.3333, 0.6667, 0.4995], ["N", 0.3333, 0.1667, 0.4995], ["N", 0.5, 0.5, 0.4995], ["N", 0.6667, 0.8333, 0.4995], ["N", 0.5, 0.0, 0.4995], ["N", 0.6667, 0.3333, 0.4995], ["N", 0.8333, 0.6667, 0.4995], ["N", 0.8333, 0.1667, 0.4995], ["Ga", 0.0, 0.5, 0.4601], ["Ga", 0.1667, 0.8333, 0.4601], ["Ga", 0.0, 0.0, 0.4601], ["Ga", 0.1667, 0.3333, 0.4601], ["Ga", 0.3333, 0.6667, 0.4601], ["Ga", 0.3333, 0.1667, 0.4601], ["Ga", 0.5, 0.5, 0.4601], ["Ga", 0.6667, 0.8333, 0.4601], ["Ga", 0.5, 0.0, 0.4601], ["Ga", 0.6667, 0.3333, 0.4601], ["Ga", 0.8333, 0.6667, 0.4601], ["Ga", 0.8333, 0.1667, 0.4601], ["N", 0.1667, 0.6667, 0.4472], ["N", 0.3333, 1.0, 0.4472], ["N", 0.1667, 0.1667, 0.4472], ["N", 0.3333, 0.5, 0.4472], ["N", 0.5, 0.8333, 0.4472], ["N", 0.5, 0.3333, 0.4472], ["N", 0.6667, 0.6667, 0.4472], ["N", 0.8333, 1.0, 0.4472], ["N", 0.6667, 0.1667, 0.4472], ["N", 0.8333, 0.5, 0.4472], ["N", 0.0, 0.8333, 0.4472], ["N", 1.0, 0.3333, 0.4472], ["Ga", 0.1667, 0.6667, 0.4078], ["Ga", 0.3333, 1.0, 0.4078], ["Ga", 0.1667, 0.1667, 0.4078], ["Ga", 0.3333, 0.5, 0.4078], ["Ga", 0.5, 0.8333, 0.4078], ["Ga", 0.5, 0.3333, 0.4078], ["Ga", 0.6667, 0.6667, 0.4078], ["Ga", 0.8333, 1.0, 0.4078], ["Ga", 0.6667, 0.1667, 0.4078], ["Ga", 0.8333, 0.5, 0.4078], ["Ga", 0.0, 0.8333, 0.4078], ["Ga", 1.0, 0.3333, 0.4078], ["N", 0.0, 0.5, 0.395], ["N", 0.1667, 0.8333, 0.395], ["N", 0.0, 0.0, 0.395], ["N", 0.1667, 0.3333, 0.395], ["N", 0.3333, 0.6667, 0.395], ["N", 0.3333, 0.1667, 0.395], ["N", 0.5, 0.5, 0.395], ["N", 0.6667, 0.8333, 0.395], ["N", 0.5, 0.0, 0.395], ["N", 0.6667, 0.3333, 0.395], ["N", 0.8333, 0.6667, 0.395], ["N", 0.8333, 0.1667, 0.395], ["Ga", 0.0, 0.5, 0.3556], ["Ga", 0.1667, 0.8333, 0.3556], ["Ga", 0.0, 0.0, 0.3556], ["Ga", 0.1667, 0.3333, 0.3556], ["Ga", 0.3333, 0.6667, 0.3556], ["Ga", 0.3333, 0.1667, 0.3556], ["Ga", 0.5, 0.5, 0.3556], ["Ga", 0.6667, 0.8333, 0.3556], ["Ga", 0.5, 0.0, 0.3556], ["Ga", 0.6667, 0.3333, 0.3556], ["Ga", 0.8333, 0.6667, 0.3556], ["Ga", 0.8333, 0.1667, 0.3556], ["N", 0.1667, 0.6667, 0.3427], ["N", 0.3333, 1.0, 0.3427], ["N", 0.1667, 0.1667, 0.3427], ["N", 0.3333, 0.5, 0.3427], ["N", 0.5, 0.8333, 0.3427], ["N", 0.5, 0.3333, 0.3427], ["N", 0.6667, 0.6667, 0.3427], ["N", 0.8333, 1.0, 0.3427], ["N", 0.6667, 0.1667, 0.3427], ["N", 0.8333, 0.5, 0.3427], ["N", 0.0, 0.8333, 0.3427], ["N", 1.0, 0.3333, 0.3427], ["H", 0.3333, 1.0, 0.3222], ["H", 0.1667, 0.1667, 0.3222], ["H", 0.3333, 0.5, 0.3222], ["H", 0.5, 0.8333, 0.3222], ["H", 0.6667, 0.6667, 0.3222], ["H", 0.6667, 0.1667, 0.3222], ["H", 0.8333, 0.5, 0.3222], ["H", 0.0, 0.8333, 0.3222], ["H", 1.0, 0.3333, 0.3222], ["Ga", 0.9988, 0.4935, 0.0004], ["Ga", 0.1648, 0.8299, 0.9975], ["Ga", 0.9966, 0.9962, 0.9994], ["Ga", 0.1659, 0.3274, 0.9965], ["Ga", 0.3368, 0.6624, 0.0073], ["Ga", 0.3333, 0.1658, 0.0002], ["Ga", 0.5191, 0.4963, 0.002], ["Ga", 0.6693, 0.8355, 0.9978], ["Ga", 0.4968, 0.002, 0.9949], ["Ga", 0.6698, 0.3499, 0.0044], ["Ga", 0.819, 0.6514, 0.0027], ["Ga", 0.8348, 0.1679, 0.9985], ["N", 0.1685, 0.6635, 0.0125], ["N", 0.3309, 0.9954, 0.0118], ["N", 0.1639, 0.1627, 0.0124], ["N", 0.3424, 0.4957, 0.0111], ["N", 0.5017, 0.8367, 0.011], ["N", 0.4952, 0.3264, 0.0164], ["N", 0.6661, 0.6731, 0.0143], ["N", 0.831, 0.9997, 0.013], ["N", 0.6654, 0.172, 0.0102], ["N", 0.8411, 0.5024, 0.0162], ["N", 0.9935, 0.8241, 0.0113], ["N", 0.0034, 0.33, 0.0128], ["Ga", 0.1647, 0.6667, 0.0526], ["Ga", 0.3336, 0.9996, 0.0511], ["Ga", 0.1662, 0.1663, 0.0515], ["Ga", 0.3336, 0.4962, 0.0523], ["Ga", 0.5031, 0.8369, 0.052], ["Ga", 0.4985, 0.3316, 0.0542], ["Ga", 0.6668, 0.6686, 0.0531], ["Ga", 0.8337, 0.0003, 0.0517], ["Ga", 0.6666, 0.1664, 0.0511], ["Ga", 0.8348, 0.5006, 0.0543], ["Ga", 0.9999, 0.833, 0.0515], ["Ga", 0.0003, 0.332, 0.0517], ["N", 0.0, 0.5, 0.0651], ["N", 0.1667, 0.8333, 0.0651], ["N", 0.0, 0.0, 0.0651], ["N", 0.1667, 0.3333, 0.0651], ["N", 0.3333, 0.6667, 0.0651], ["N", 0.3333, 0.1667, 0.0651], ["N", 0.5, 0.5, 0.0651], ["N", 0.6667, 0.8333, 0.0651], ["N", 0.5, 0.0, 0.0651], ["N", 0.6667, 0.3333, 0.0651], ["N", 0.8333, 0.6667, 0.0651], ["N", 0.8333, 0.1667, 0.0651], ["Ga", 0.0, 0.5, 0.1045], ["Ga", 0.1667, 0.8333, 0.1045], ["Ga", 0.0, 0.0, 0.1045], ["Ga", 0.1667, 0.3333, 0.1045], ["Ga", 0.3333, 0.6667, 0.1045], ["Ga", 0.3333, 0.1667, 0.1045], ["Ga", 0.5, 0.5, 0.1045], ["Ga", 0.6667, 0.8333, 0.1045], ["Ga", 0.5, 0.0, 0.1045], ["Ga", 0.6667, 0.3333, 0.1045], ["Ga", 0.8333, 0.6667, 0.1045], ["Ga", 0.8333, 0.1667, 0.1045], ["N", 0.1667, 0.6667, 0.1174], ["N", 0.3333, 1.0, 0.1174], ["N", 0.1667, 0.1667, 0.1174], ["N", 0.3333, 0.5, 0.1174], ["N", 0.5, 0.8333, 0.1174], ["N", 0.5, 0.3333, 0.1174], ["N", 0.6667, 0.6667, 0.1174], ["N", 0.8333, 1.0, 0.1174], ["N", 0.6667, 0.1667, 0.1174], ["N", 0.8333, 0.5, 0.1174], ["N", 0.0, 0.8333, 0.1174], ["N", 1.0, 0.3333, 0.1174], ["Ga", 0.1667, 0.6667, 0.1568], ["Ga", 0.3333, 1.0, 0.1568], ["Ga", 0.1667, 0.1667, 0.1568], ["Ga", 0.3333, 0.5, 0.1568], ["Ga", 0.5, 0.8333, 0.1568], ["Ga", 0.5, 0.3333, 0.1568], ["Ga", 0.6667, 0.6667, 0.1568], ["Ga", 0.8333, 1.0, 0.1568], ["Ga", 0.6667, 0.1667, 0.1568], ["Ga", 0.8333, 0.5, 0.1568], ["Ga", 0.0, 0.8333, 0.1568], ["Ga", 1.0, 0.3333, 0.1568], ["N", 0.0, 0.5, 0.1697], ["N", 0.1667, 0.8333, 0.1697], ["N", 0.0, 0.0, 0.1697], ["N", 0.1667, 0.3333, 0.1697], ["N", 0.3333, 0.6667, 0.1697], ["N", 0.3333, 0.1667, 0.1697], ["N", 0.5, 0.5, 0.1697], ["N", 0.6667, 0.8333, 0.1697], ["N", 0.5, 0.0, 0.1697], ["N", 0.6667, 0.3333, 0.1697], ["N", 0.8333, 0.6667, 0.1697], ["N", 0.8333, 0.1667, 0.1697], ["Ga", 0.0, 0.5, 0.2091], ["Ga", 0.1667, 0.8333, 0.2091], ["Ga", 0.0, 0.0, 0.2091], ["Ga", 0.1667, 0.3333, 0.2091], ["Ga", 0.3333, 0.6667, 0.2091], ["Ga", 0.3333, 0.1667, 0.2091], ["Ga", 0.5, 0.5, 0.2091], ["Ga", 0.6667, 0.8333, 0.2091], ["Ga", 0.5, 0.0, 0.2091], ["Ga", 0.6667, 0.3333, 0.2091], ["Ga", 0.8333, 0.6667, 0.2091], ["Ga", 0.8333, 0.1667, 0.2091], ["N", 0.1667, 0.6667, 0.222], ["N", 0.3333, 1.0, 0.222], ["N", 0.1667, 0.1667, 0.222], ["N", 0.3333, 0.5, 0.222], ["N", 0.5, 0.8333, 0.222], ["N", 0.5, 0.3333, 0.222], ["N", 0.6667, 0.6667, 0.222], ["N", 0.8333, 1.0, 0.222], ["N", 0.6667, 0.1667, 0.222], ["N", 0.8333, 0.5, 0.222], ["N", 0.0, 0.8333, 0.222], ["N", 1.0, 0.3333, 0.222], ["H", 0.3333, 1.0, 0.2425], ["H", 0.1667, 0.1667, 0.2425], ["H", 0.3333, 0.5, 0.2425], ["H", 0.5, 0.8333, 0.2425], ["H", 0.6667, 0.6667, 0.2425], ["H", 0.6667, 0.1667, 0.2425], ["H", 0.8333, 0.5, 0.2425], ["H", 0.0, 0.8333, 0.2425], ["H", 1.0, 0.3333, 0.2425], ["O", 0.6985, 0.8035, 0.8494], ["Sr", 0.4193, 0.5382, 0.7426], ["Sr", 0.8769, 0.8316, 0.6324], ["Sr", 0.6879, 0.4338, 0.8854], ["Sr", 0.8679, 0.4819, 0.6247], ["Sr", 0.755, 0.206, 0.8162], ["O", 0.1767, 0.3477, 0.9606], ["O", 0.5511, 0.6125, 0.7031], ["O", 0.0152, 0.38, 0.6598], ["O", 0.4101, 0.6027, 0.9208], ["Sr", 0.7249, 0.3246, 0.7472], ["O", 0.1783, 0.5123, 0.7564], ["O", 0.6845, 0.0996, 0.7732], ["O", 0.8321, 0.0034, 0.9147], ["O", 0.3684, 0.2064, 0.965], ["O", 0.3739, 0.6883, 0.6665], ["Sr", 0.067, 0.2621, 0.7553], ["O", 0.8342, 0.1442, 0.9621], ["Sr", 0.9509, 0.6405, 0.9375], ["O", 0.2484, 0.7924, 0.7903], ["Sr", 0.3192, 0.147, 0.8659], ["O", 0.8816, 0.7367, 0.7655], ["O", 0.6697, 0.6442, 0.803], ["Sr", 0.7632, 0.9027, 0.8008], ["Sr", 0.8875, 0.1374, 0.6294], ["Sr", 0.5581, 0.1684, 0.629], ["O", 0.051, 0.9923, 0.6002], ["Sr", 0.7204, 0.8785, 0.6947], ["Al", 0.9434, 0.8894, 0.7454], ["O", 0.8121, 0.6578, 0.9033], ["O", 0.5853, 0.4984, 0.8503], ["Al", 0.1095, 0.2142, 0.8167], ["O", 0.274, 0.301, 0.7221], ["O", 0.418, 0.6288, 0.5982], ["Sr", 0.0765, 0.8679, 0.8058], ["O", 0.5095, 0.8446, 0.8829], ["Sr", 0.4546, 0.2835, 0.6878], ["O", 0.6623, 0.4906, 0.9768], ["Sr", 0.15, 0.2896, 0.6819], ["O", 0.5932, 0.9067, 0.7301], ["Al", 0.8386, 0.9954, 0.9498], ["O", 0.4383, 0.955, 0.602], ["O", 0.2439, 0.2839, 0.7912], ["Sr", 0.2985, 0.6146, 0.8803], ["Sr", 0.2152, 0.5011, 0.6267], ["O", 0.4604, 0.2611, 0.9066], ["Sr", 0.151, 0.948, 0.6962], ["O", 0.9015, 0.503, 0.7135], ["Sr", 0.4026, 0.4805, 0.822], ["Sr", 0.7845, 0.6083, 0.692], ["O", 0.9516, 0.4737, 0.9657], ["Sr", 0.5575, 0.4987, 0.6213], ["O", 0.596, 0.4567, 0.7589], ["O", 0.9914, 0.2731, 0.8063], ["O", 0.2061, 0.2782, 0.8472], ["O", 0.2611, 0.8973, 0.8415], ["Al", 0.7426, 0.5746, 0.7792], ["Sr", 0.6543, 0.7441, 0.9095], ["O", 0.3593, 0.0487, 0.6628], ["O", 0.4952, 0.9998, 0.958], ["Sr", 0.3812, 0.3934, 0.9366], ["Sr", 0.1218, 0.619, 0.684], ["O", 0.4922, 0.1493, 0.7251], ["Al", 0.4756, 0.6049, 0.6719], ["O", 0.8986, 0.7132, 0.8388], ["O", 0.6402, 0.3617, 0.6006], ["O", 0.1006, 0.1125, 0.6488], ["Sr", 0.0647, 0.6589, 0.7481], ["Sr", 0.3341, 0.7608, 0.9396], ["O", 0.8152, 0.2418, 0.5998], ["Sr", 0.59, 0.2465, 0.9455], ["O", 0.0034, 0.0306, 0.8192], ["Sr", 0.5363, 0.8352, 0.6281], ["O", 0.9863, 0.9916, 0.9625], ["O", 0.7376, 0.9007, 0.6027], ["O", 0.69, 0.8371, 0.9612], ["O", 0.8511, 0.1846, 0.7246], ["Sr", 0.3467, 0.2039, 0.7566], ["Al", 0.7209, 0.6589, 0.8382], ["Sr", 0.4617, 0.9486, 0.6917], ["O", 0.8176, 0.6527, 0.6031], ["O", 0.6709, 0.3873, 0.6623], ["Al", 0.7436, 0.0439, 0.7456], ["O", 0.1386, 0.6483, 0.9077], ["Al", 0.1699, 0.1553, 0.6157], ["O", 0.7787, 0.3167, 0.9122], ["Sr", 0.1874, 0.0264, 0.9371], ["Sr", 0.0609, 0.7664, 0.875], ["O", 0.2877, 0.6363, 0.8318], ["Sr", 0.9411, 0.0166, 0.8687], ["Sr", 0.4188, 0.9283, 0.7557], ["O", 0.0258, 0.7455, 0.6588], ["O", 0.3313, 0.1759, 0.6045], ["O", 0.0791, 0.5704, 0.6004], ["Sr", 0.8039, 0.283, 0.686], ["O", 0.8391, 0.4833, 0.7859], ["O", 0.6389, 0.7026, 0.6535], ["Sr", 0.0963, 0.5223, 0.8007], ["O", 0.5235, 0.8989, 0.8219], ["O", 0.7426, 0.0741, 0.8562], ["Al", 0.3345, 0.8128, 0.8225], ["O", 0.1611, 0.8196, 0.9611], ["Sr", 0.6698, 0.0768, 0.9028], ["Al", 0.6047, 0.8976, 0.8528], ["O", 0.2417, 0.8086, 0.7159], ["O", 0.1253, 0.9809, 0.7507], ["O", 0.8574, 0.9816, 0.756], ["O", 0.1432, 0.2877, 0.6017], ["O", 0.6848, 0.0429, 0.6611], ["O", 0.1261, 0.9945, 0.8905], ["Sr", 0.9902, 0.3463, 0.9338], ["O", 0.375, 0.4337, 0.6584], ["Sr", 0.2167, 0.9033, 0.6261], ["O", 0.9089, 0.8511, 0.7105]]}, "structure_after_r2scan": {"lattice_angstrom": [[9.567, 5.524, 0.0], [-9.567, 5.524, 0.0], [0.0, 0.0, 49.69]], "sites_fractional": [["Ga", 0.0128, 0.51, 0.5665], ["Ga", 0.1668, 0.8305, 0.5569], ["Ga", 0.0028, 0.9962, 0.5647], ["Ga", 0.1579, 0.3221, 0.5645], ["Ga", 0.347, 0.663, 0.5662], ["Ga", 0.3337, 0.1708, 0.5668], ["Ga", 0.4967, 0.5041, 0.5573], ["Ga", 0.679, 0.8473, 0.5676], ["Ga", 0.4897, 0.991, 0.5665], ["Ga", 0.6661, 0.3323, 0.5663], ["Ga", 0.8276, 0.6581, 0.5669], ["Ga", 0.8301, 0.18, 0.5662], ["N", 0.1817, 0.671, 0.551], ["N", 0.331, 0.0041, 0.5518], ["N", 0.1676, 0.1628, 0.5513], ["N", 0.3235, 0.4901, 0.5502], ["N", 0.5066, 0.8344, 0.5526], ["N", 0.498, 0.3349, 0.5516], ["N", 0.6681, 0.6724, 0.5524], ["N", 0.8429, 0.0125, 0.5526], ["N", 0.6548, 0.1609, 0.5522], ["N", 0.8375, 0.4984, 0.5528], ["N", 0.9944, 0.8246, 0.5515], ["N", 0.0025, 0.3396, 0.5519], ["Ga", 0.1683, 0.6645, 0.5118], ["Ga", 0.3357, 0.0031, 0.5121], ["Ga", 0.1672, 0.1665, 0.5126], ["Ga", 0.3298, 0.4985, 0.5114], ["Ga", 0.5014, 0.8339, 0.5134], ["Ga", 0.4998, 0.3316, 0.5122], ["Ga", 0.6692, 0.6702, 0.5124], ["Ga", 0.8346, 0.0027, 0.5134], ["Ga", 0.6651, 0.1656, 0.5132], ["Ga", 0.8341, 0.4995, 0.5135], ["Ga", 0.9972, 0.8323, 0.5119], ["Ga", 0.9999, 0.3339, 0.513], ["N", 0.0, 0.5, 0.4995], ["N", 0.1667, 0.8333, 0.4995], ["N", 0.0, 0.0, 0.4995], ["N", 0.1667, 0.3333, 0.4995], ["N", 0.3333, 0.6667, 0.4995], ["N", 0.3333, 0.1667, 0.4995], ["N", 0.5, 0.5, 0.4995], ["N", 0.6667, 0.8333, 0.4995], ["N", 0.5, 0.0, 0.4995], ["N", 0.6667, 0.3333, 0.4995], ["N", 0.8333, 0.6667, 0.4995], ["N", 0.8333, 0.1667, 0.4995], ["Ga", 0.0, 0.5, 0.4601], ["Ga", 0.1667, 0.8333, 0.4601], ["Ga", 0.0, 0.0, 0.4601], ["Ga", 0.1667, 0.3333, 0.4601], ["Ga", 0.3333, 0.6667, 0.4601], ["Ga", 0.3333, 0.1667, 0.4601], ["Ga", 0.5, 0.5, 0.4601], ["Ga", 0.6667, 0.8333, 0.4601], ["Ga", 0.5, 0.0, 0.4601], ["Ga", 0.6667, 0.3333, 0.4601], ["Ga", 0.8333, 0.6667, 0.4601], ["Ga", 0.8333, 0.1667, 0.4601], ["N", 0.1667, 0.6667, 0.4472], ["N", 0.3333, 1.0, 0.4472], ["N", 0.1667, 0.1667, 0.4472], ["N", 0.3333, 0.5, 0.4472], ["N", 0.5, 0.8333, 0.4472], ["N", 0.5, 0.3333, 0.4472], ["N", 0.6667, 0.6667, 0.4472], ["N", 0.8333, 1.0, 0.4472], ["N", 0.6667, 0.1667, 0.4472], ["N", 0.8333, 0.5, 0.4472], ["N", 0.0, 0.8333, 0.4472], ["N", 1.0, 0.3333, 0.4472], ["Ga", 0.1667, 0.6667, 0.4078], ["Ga", 0.3333, 1.0, 0.4078], ["Ga", 0.1667, 0.1667, 0.4078], ["Ga", 0.3333, 0.5, 0.4078], ["Ga", 0.5, 0.8333, 0.4078], ["Ga", 0.5, 0.3333, 0.4078], ["Ga", 0.6667, 0.6667, 0.4078], ["Ga", 0.8333, 1.0, 0.4078], ["Ga", 0.6667, 0.1667, 0.4078], ["Ga", 0.8333, 0.5, 0.4078], ["Ga", 0.0, 0.8333, 0.4078], ["Ga", 1.0, 0.3333, 0.4078], ["N", 0.0, 0.5, 0.395], ["N", 0.1667, 0.8333, 0.395], ["N", 0.0, 0.0, 0.395], ["N", 0.1667, 0.3333, 0.395], ["N", 0.3333, 0.6667, 0.395], ["N", 0.3333, 0.1667, 0.395], ["N", 0.5, 0.5, 0.395], ["N", 0.6667, 0.8333, 0.395], ["N", 0.5, 0.0, 0.395], ["N", 0.6667, 0.3333, 0.395], ["N", 0.8333, 0.6667, 0.395], ["N", 0.8333, 0.1667, 0.395], ["Ga", 0.0, 0.5, 0.3556], ["Ga", 0.1667, 0.8333, 0.3556], ["Ga", 0.0, 0.0, 0.3556], ["Ga", 0.1667, 0.3333, 0.3556], ["Ga", 0.3333, 0.6667, 0.3556], ["Ga", 0.3333, 0.1667, 0.3556], ["Ga", 0.5, 0.5, 0.3556], ["Ga", 0.6667, 0.8333, 0.3556], ["Ga", 0.5, 0.0, 0.3556], ["Ga", 0.6667, 0.3333, 0.3556], ["Ga", 0.8333, 0.6667, 0.3556], ["Ga", 0.8333, 0.1667, 0.3556], ["N", 0.1667, 0.6667, 0.3427], ["N", 0.3333, 1.0, 0.3427], ["N", 0.1667, 0.1667, 0.3427], ["N", 0.3333, 0.5, 0.3427], ["N", 0.5, 0.8333, 0.3427], ["N", 0.5, 0.3333, 0.3427], ["N", 0.6667, 0.6667, 0.3427], ["N", 0.8333, 1.0, 0.3427], ["N", 0.6667, 0.1667, 0.3427], ["N", 0.8333, 0.5, 0.3427], ["N", 0.0, 0.8333, 0.3427], ["N", 1.0, 0.3333, 0.3427], ["H", 0.3333, 1.0, 0.3222], ["H", 0.1667, 0.1667, 0.3222], ["H", 0.3333, 0.5, 0.3222], ["H", 0.5, 0.8333, 0.3222], ["H", 0.6667, 0.6667, 0.3222], ["H", 0.6667, 0.1667, 0.3222], ["H", 0.8333, 0.5, 0.3222], ["H", 0.0, 0.8333, 0.3222], ["H", 1.0, 0.3333, 0.3222], ["Ga", 0.9954, 0.4936, 0.0005], ["Ga", 0.1636, 0.8306, 0.9976], ["Ga", 0.9955, 0.9974, 0.9988], ["Ga", 0.1638, 0.3297, 0.9964], ["Ga", 0.3357, 0.663, 0.0072], ["Ga", 0.332, 0.1691, 0.0], ["Ga", 0.5178, 0.4967, 0.0013], ["Ga", 0.6682, 0.8358, 0.9978], ["Ga", 0.496, 0.0039, 0.9947], ["Ga", 0.6722, 0.3523, 0.004], ["Ga", 0.818, 0.6524, 0.0028], ["Ga", 0.8339, 0.1683, 0.9981], ["N", 0.167, 0.6636, 0.0124], ["N", 0.3301, 0.9979, 0.0116], ["N", 0.1621, 0.1644, 0.0122], ["N", 0.3413, 0.4963, 0.0111], ["N", 0.5007, 0.8378, 0.011], ["N", 0.4963, 0.3279, 0.0159], ["N", 0.6645, 0.673, 0.0142], ["N", 0.8306, 0.0004, 0.0128], ["N", 0.6652, 0.173, 0.0101], ["N", 0.8401, 0.5045, 0.0168], ["N", 0.9928, 0.8261, 0.0113], ["N", 0.0012, 0.3306, 0.0128], ["Ga", 0.1643, 0.6666, 0.0524], ["Ga", 0.3335, 0.0, 0.0509], ["Ga", 0.1657, 0.1664, 0.0513], ["Ga", 0.3336, 0.4962, 0.0521], ["Ga", 0.503, 0.8371, 0.0518], ["Ga", 0.4987, 0.3318, 0.0539], ["Ga", 0.6664, 0.6684, 0.053], ["Ga", 0.8337, 0.0005, 0.0515], ["Ga", 0.6666, 0.1668, 0.0508], ["Ga", 0.8345, 0.5007, 0.0544], ["Ga", 0.9994, 0.8331, 0.0513], ["Ga", 0.9999, 0.3319, 0.0515], ["N", 0.0, 0.5, 0.0651], ["N", 0.1667, 0.8333, 0.0651], ["N", 0.0, 0.0, 0.0651], ["N", 0.1667, 0.3333, 0.0651], ["N", 0.3333, 0.6667, 0.0651], ["N", 0.3333, 0.1667, 0.0651], ["N", 0.5, 0.5, 0.0651], ["N", 0.6667, 0.8333, 0.0651], ["N", 0.5, 0.0, 0.0651], ["N", 0.6667, 0.3333, 0.0651], ["N", 0.8333, 0.6667, 0.0651], ["N", 0.8333, 0.1667, 0.0651], ["Ga", 0.0, 0.5, 0.1045], ["Ga", 0.1667, 0.8333, 0.1045], ["Ga", 0.0, 0.0, 0.1045], ["Ga", 0.1667, 0.3333, 0.1045], ["Ga", 0.3333, 0.6667, 0.1045], ["Ga", 0.3333, 0.1667, 0.1045], ["Ga", 0.5, 0.5, 0.1045], ["Ga", 0.6667, 0.8333, 0.1045], ["Ga", 0.5, 0.0, 0.1045], ["Ga", 0.6667, 0.3333, 0.1045], ["Ga", 0.8333, 0.6667, 0.1045], ["Ga", 0.8333, 0.1667, 0.1045], ["N", 0.1667, 0.6667, 0.1174], ["N", 0.3333, 1.0, 0.1174], ["N", 0.1667, 0.1667, 0.1174], ["N", 0.3333, 0.5, 0.1174], ["N", 0.5, 0.8333, 0.1174], ["N", 0.5, 0.3333, 0.1174], ["N", 0.6667, 0.6667, 0.1174], ["N", 0.8333, 1.0, 0.1174], ["N", 0.6667, 0.1667, 0.1174], ["N", 0.8333, 0.5, 0.1174], ["N", 0.0, 0.8333, 0.1174], ["N", 1.0, 0.3333, 0.1174], ["Ga", 0.1667, 0.6667, 0.1568], ["Ga", 0.3333, 1.0, 0.1568], ["Ga", 0.1667, 0.1667, 0.1568], ["Ga", 0.3333, 0.5, 0.1568], ["Ga", 0.5, 0.8333, 0.1568], ["Ga", 0.5, 0.3333, 0.1568], ["Ga", 0.6667, 0.6667, 0.1568], ["Ga", 0.8333, 1.0, 0.1568], ["Ga", 0.6667, 0.1667, 0.1568], ["Ga", 0.8333, 0.5, 0.1568], ["Ga", 0.0, 0.8333, 0.1568], ["Ga", 1.0, 0.3333, 0.1568], ["N", 0.0, 0.5, 0.1697], ["N", 0.1667, 0.8333, 0.1697], ["N", 0.0, 0.0, 0.1697], ["N", 0.1667, 0.3333, 0.1697], ["N", 0.3333, 0.6667, 0.1697], ["N", 0.3333, 0.1667, 0.1697], ["N", 0.5, 0.5, 0.1697], ["N", 0.6667, 0.8333, 0.1697], ["N", 0.5, 0.0, 0.1697], ["N", 0.6667, 0.3333, 0.1697], ["N", 0.8333, 0.6667, 0.1697], ["N", 0.8333, 0.1667, 0.1697], ["Ga", 0.0, 0.5, 0.2091], ["Ga", 0.1667, 0.8333, 0.2091], ["Ga", 0.0, 0.0, 0.2091], ["Ga", 0.1667, 0.3333, 0.2091], ["Ga", 0.3333, 0.6667, 0.2091], ["Ga", 0.3333, 0.1667, 0.2091], ["Ga", 0.5, 0.5, 0.2091], ["Ga", 0.6667, 0.8333, 0.2091], ["Ga", 0.5, 0.0, 0.2091], ["Ga", 0.6667, 0.3333, 0.2091], ["Ga", 0.8333, 0.6667, 0.2091], ["Ga", 0.8333, 0.1667, 0.2091], ["N", 0.1667, 0.6667, 0.222], ["N", 0.3333, 1.0, 0.222], ["N", 0.1667, 0.1667, 0.222], ["N", 0.3333, 0.5, 0.222], ["N", 0.5, 0.8333, 0.222], ["N", 0.5, 0.3333, 0.222], ["N", 0.6667, 0.6667, 0.222], ["N", 0.8333, 1.0, 0.222], ["N", 0.6667, 0.1667, 0.222], ["N", 0.8333, 0.5, 0.222], ["N", 0.0, 0.8333, 0.222], ["N", 1.0, 0.3333, 0.222], ["H", 0.3333, 1.0, 0.2425], ["H", 0.1667, 0.1667, 0.2425], ["H", 0.3333, 0.5, 0.2425], ["H", 0.5, 0.8333, 0.2425], ["H", 0.6667, 0.6667, 0.2425], ["H", 0.6667, 0.1667, 0.2425], ["H", 0.8333, 0.5, 0.2425], ["H", 0.0, 0.8333, 0.2425], ["H", 1.0, 0.3333, 0.2425], ["O", 0.6775, 0.8051, 0.8503], ["Sr", 0.3924, 0.5175, 0.7435], ["Sr", 0.8604, 0.8223, 0.6325], ["Sr", 0.6686, 0.4244, 0.8842], ["Sr", 0.8549, 0.4726, 0.6251], ["Sr", 0.7356, 0.2048, 0.8155], ["O", 0.169, 0.3586, 0.9608], ["O", 0.5236, 0.5962, 0.7037], ["O", 0.9918, 0.3691, 0.6596], ["O", 0.3951, 0.5982, 0.9195], ["Sr", 0.6943, 0.3106, 0.748], ["O", 0.1506, 0.4983, 0.7558], ["O", 0.6561, 0.0845, 0.7737], ["O", 0.8181, 0.9983, 0.9142], ["O", 0.3587, 0.2148, 0.9648], ["O", 0.3534, 0.6771, 0.6663], ["Sr", 0.0379, 0.2472, 0.7554], ["O", 0.8326, 0.1434, 0.9617], ["Sr", 0.9323, 0.638, 0.9391], ["O", 0.2187, 0.7769, 0.7909], ["Sr", 0.2923, 0.1225, 0.8657], ["O", 0.8486, 0.7161, 0.7664], ["O", 0.6374, 0.6293, 0.8047], ["Sr", 0.7301, 0.8916, 0.8011], ["Sr", 0.8715, 0.1309, 0.6304], ["Sr", 0.5338, 0.1558, 0.6297], ["O", 0.0468, 0.982, 0.6004], ["Sr", 0.694, 0.863, 0.6958], ["Al", 0.9121, 0.8696, 0.7463], ["O", 0.7904, 0.6427, 0.9043], ["O", 0.5503, 0.5038, 0.8548], ["Al", 0.0807, 0.1944, 0.8161], ["O", 0.2448, 0.2803, 0.7221], ["O", 0.4034, 0.6215, 0.5985], ["Sr", 0.0377, 0.8419, 0.8071], ["O", 0.4896, 0.8481, 0.8842], ["Sr", 0.4259, 0.266, 0.6881], ["O", 0.6655, 0.4929, 0.9766], ["Sr", 0.1275, 0.2792, 0.682], ["O", 0.5649, 0.8942, 0.7302], ["Al", 0.8337, 0.9933, 0.9492], ["O", 0.4265, 0.9465, 0.6017], ["O", 0.2172, 0.2677, 0.7913], ["Sr", 0.2816, 0.6186, 0.8802], ["Sr", 0.1989, 0.4921, 0.6268], ["O", 0.4393, 0.2404, 0.9059], ["Sr", 0.123, 0.9322, 0.6969], ["O", 0.8739, 0.4895, 0.7137], ["Sr", 0.371, 0.4635, 0.8234], ["Sr", 0.7575, 0.594, 0.6919], ["O", 0.9343, 0.4691, 0.9667], ["Sr", 0.5411, 0.4799, 0.6227], ["O", 0.5638, 0.4379, 0.7608], ["O", 0.9674, 0.2591, 0.8056], ["O", 0.1703, 0.2504, 0.8474], ["O", 0.2265, 0.8761, 0.8426], ["Al", 0.7099, 0.5565, 0.7811], ["Sr", 0.6397, 0.7388, 0.908], ["O", 0.3331, 0.0325, 0.6627], ["O", 0.4891, 0.0044, 0.9579], ["Sr", 0.3518, 0.3806, 0.9328], ["Sr", 0.0976, 0.6038, 0.685], ["O", 0.4647, 0.1344, 0.7251], ["Al", 0.4535, 0.5918, 0.6721], ["O", 0.8612, 0.6878, 0.8406], ["O", 0.6315, 0.3501, 0.6009], ["O", 0.0808, 0.1051, 0.6485], ["Sr", 0.0374, 0.6492, 0.7484], ["Sr", 0.326, 0.7612, 0.9386], ["O", 0.8189, 0.2456, 0.5994], ["Sr", 0.581, 0.255, 0.9456], ["O", 0.9711, 0.0115, 0.8184], ["Sr", 0.5231, 0.8258, 0.6283], ["O", 0.9834, 0.9908, 0.9618], ["O", 0.7278, 0.8973, 0.6029], ["O", 0.6852, 0.8365, 0.9612], ["O", 0.8224, 0.1711, 0.725], ["Sr", 0.3127, 0.1812, 0.7571], ["Al", 0.6889, 0.6529, 0.8399], ["Sr", 0.4359, 0.9343, 0.692], ["O", 0.8034, 0.6439, 0.6031], ["O", 0.6436, 0.3735, 0.662], ["Al", 0.7151, 0.0299, 0.7459], ["O", 0.1179, 0.6395, 0.909], ["Al", 0.1587, 0.1471, 0.6161], ["O", 0.765, 0.3178, 0.9131], ["Sr", 0.1887, 0.0225, 0.9368], ["Sr", 0.0256, 0.7506, 0.8766], ["O", 0.2622, 0.622, 0.8317], ["Sr", 0.927, 0.0253, 0.8686], ["Sr", 0.3909, 0.9124, 0.7563], ["O", 0.0029, 0.7303, 0.6594], ["O", 0.3248, 0.1778, 0.6049], ["O", 0.0706, 0.5767, 0.601], ["Sr", 0.7784, 0.2703, 0.6864], ["O", 0.8035, 0.4616, 0.7881], ["O", 0.6192, 0.6889, 0.6541], ["Sr", 0.0715, 0.5087, 0.8006], ["O", 0.494, 0.8908, 0.8232], ["O", 0.7186, 0.0759, 0.8565], ["Al", 0.3055, 0.7987, 0.823], ["O", 0.1551, 0.8162, 0.9613], ["Sr", 0.6549, 0.075, 0.9049], ["Al", 0.5825, 0.8992, 0.8538], ["O", 0.2152, 0.7951, 0.716], ["O", 0.0943, 0.9566, 0.7513], ["O", 0.8268, 0.9641, 0.7558], ["O", 0.132, 0.2792, 0.6016], ["O", 0.6623, 0.0327, 0.6612], ["O", 0.1011, 0.9833, 0.8914], ["Sr", 0.9813, 0.3544, 0.9335], ["O", 0.3528, 0.4211, 0.6585], ["Sr", 0.1943, 0.8788, 0.6263], ["O", 0.8809, 0.8325, 0.7112]]}, "definitions": "The barrier for holes is the channel's valence edge less the insulator's, and that for electrons is the insulator's conduction edge less the channel's. By our own rule, the glass's valence edge passes over one filled level for every 20 anions, which in oxides usually puts it 0.2 to 0.7 eV under the highest, and with nitrogen can put it further. Its conduction edge passes over up to as many empty levels that are spread over fewer than ten atoms.", "run_times": ["r²SCAN and HSE06 on the channel's crystal (4 atoms): 11 s on 16 vCPUs (Intel Xeon).", "melt, quench and vibrations of the glass with PET-MAD, 6 runs (105 atoms): 1,555 to 2,218 s each on 4 vCPUs (AMD EPYC).", "r²SCAN relaxation of the glass in the DFT code, 6 runs (105 atoms): 125 to 516 s each on 16 vCPUs (AMD EPYC, Intel Xeon).", "levels of the glass in the DFT code, once with HSE06 and twice with dielectric-dependent PBE0, 6 runs (105 atoms): 268 to 539 s each on 16 vCPUs (AMD EPYC, Intel Xeon).", "melt and quench of the insulator on the channel with PET-MAD, 10 runs (282 atoms): 695 to 1,873 s each on 16 vCPUs (AMD EPYC, Intel Xeon).", "r²SCAN relaxation of the stack in the DFT code, 10 runs (372 atoms): 544 to 1,100 s each on 16 vCPUs (AMD EPYC, Intel Xeon)."]}